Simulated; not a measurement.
{"formula": "Bi6SeO12", "space_group": "R-3", "property": "lattice thermal conductivity", "of": {"temperature_K": 300}, "method": {"name": "the phonons' Boltzmann equation with three-phonon, four-phonon and isotope scattering, and wave-like tunnelling between branches, on forces from r²SCAN", "program": "The DFT code, phono3py 4.13 and FourPhonon 1.3, with our own scripts for the force constants", "known_error": "In our test of r²SCAN near 300 K on 7 crystals with such strongly damped phonons, it was typically a factor of 1.4 from the measured value, and mostly too low."}, "notes": ["The crystal is taken as perfectly ordered, and any mixing of its elements on one kind of site, as in a solid solution, would usually lower the conductivity, and greatly if their masses differ widely.", "The conductivity is a mean over directions, for the perfect lattice as it is at 0 K, whether or not that survives to this temperature.", "The force constants were fitted to the forces in 74 randomly displaced supercells, with Born charges found by perturbation theory with r²SCAN.", "The strongest bonds set the cubic forces' share, which says little of a loosely held atom.", "The carriers' medians are weighted by the heat that each mode carries, and that of the free path needn't be the product of the other two. These medians follow whichever modes still carry the heat, so more scattering can raise them.", "Branches are counted from the lowest at each wavevector.", "The phonons' mesh has 375 wavevectors, and a listed mode's share of the heat is that of all its equivalent wavevectors together. The modes nearest Γ also stand for the longer waves that the mesh misses, so their shares, and those of the lowest frequencies, depend on the mesh.", "Tunnelling between branches is in the conductivity, and is left out of the shares of the heat and of the medians.", "An element's sites are numbered in the order in which the structure lists them.", "Wavevectors q are in the reciprocal axes of the conventional cell.", "The vibrations are calculated without spin–orbit coupling, which can shift them with such heavy atoms.", "The remaining notes are on the crystal's structure and ground state.", "With spin–orbit coupling a gap in r²SCAN is usually too narrow, so it needn't be nearer the real one than the gap without."], "caution": "Some of these results are doubtful; see the notes after them.", "values": {"conductivity_W_per_m_K": 1.6, "conductivity_by_axis_W_per_m_K": {"a": 1.3, "b": 1.3, "c": 2.3}, "isotopically_pure_conductivity_W_per_m_K": 1.6, "conductivity_in_100_nm_grains_W_per_m_K": 1.4, "conductivity_by_axis_within_one_100_nm_grain_W_per_m_K": {"a": 1.1, "b": 1.1, "c": 2.0}, "frequency_below_which_heat_is_carried_in_100_nm_grains_cm-1": {"50%": 41, "90%": 232}, "percent_of_heat_by_the_lowest_three_branches_in_100_nm_grains": 63, "lattice_thermal_diffusivity_mm2_per_s": 0.72, "isochoric_heat_capacity_MJ_per_m3_K": 2.29, "heat_carriers": {"median_free_path_nm": 12, "median_speed_km_per_s": 1.9, "median_lifetime_ps": 5.7, "percent_of_heat_capacity_that_carries_half_the_heat": 1.1}, "frequency_below_which_heat_is_carried_cm-1": {"50%": 39, "90%": 179}, "percent_of_heat_by_frequency_cm-1": {"0 to 50": 67, "50 to 100": 17, "100 to 150": 5, "150 to 200": 2, "200 to 250": 2, "250 to 300": 2, "300 to 350": 2, "over 350": 4}, "percent_of_heat_by_branch": {"1": 26, "2": 19, "3": 23, "4": 5, "5": 2, "6": 2, "7 to 57": 23}, "modes_that_carry_the_most_heat": [{"branch": 1, "at": "q = (1/5, 0, 0)", "equivalent_wavevectors": 6, "frequency_cm-1": 9, "speed_km_per_s": 2.0, "lifetime_ps": 46, "percent_of_heat": 6.3}, {"branch": 3, "at": "q = (1/5, 0, 0)", "equivalent_wavevectors": 6, "frequency_cm-1": 23, "speed_km_per_s": 2.9, "lifetime_ps": 16, "percent_of_heat": 4.6}, {"branch": 2, "at": "q = (1/5, 0, 0)", "equivalent_wavevectors": 6, "frequency_cm-1": 13, "speed_km_per_s": 2.1, "lifetime_ps": 24, "percent_of_heat": 3.7}, {"branch": 3, "at": "q = (0, 1/5, 1/5)", "equivalent_wavevectors": 6, "frequency_cm-1": 39, "speed_km_per_s": 4.2, "lifetime_ps": 6.3, "percent_of_heat": 3.4}, {"branch": 3, "at": "q = (1/5, 0, 1/5)", "equivalent_wavevectors": 6, "frequency_cm-1": 40, "speed_km_per_s": 3.8, "lifetime_ps": 5.7, "percent_of_heat": 2.5}, {"branch": 3, "at": "q = (0, 0, 1/5)", "equivalent_wavevectors": 2, "frequency_cm-1": 36, "speed_km_per_s": 4.7, "lifetime_ps": 9.0, "percent_of_heat": 2.4}, {"branch": 1, "at": "q = (0, 1/5, 1/5)", "equivalent_wavevectors": 6, "frequency_cm-1": 17, "speed_km_per_s": 2.2, "lifetime_ps": 17, "percent_of_heat": 2.4}, {"branch": 2, "at": "q = (1/5, 1/5, 0)", "equivalent_wavevectors": 6, "frequency_cm-1": 24, "speed_km_per_s": 2.2, "lifetime_ps": 16, "percent_of_heat": 1.9}], "heat_capacity_weighted_anharmonic_linewidth_percent_of_frequency": 4.8, "cubic_forces_at_classical_thermal_displacements_percent_of_harmonic": 16, "four_phonon_percent_of_heat_carrying_phonons_scattering": 15, "tunnelling_percent_of_conductivity": 27}, "structure": {"cell": {"a": 10.412, "c": 9.186}, "sites": [["Bi", "18f", 0.0471, 0.2372, 0.6597], ["Se", "3a", 0, 0, 0], ["O", "18f", 0.0363, 0.161, 0.8894], ["O", "18f", 0.0399, 0.203, 0.3922]], "relaxed_in": "r²SCAN", "starting_structure": "a calculated one from the Alexandria database"}, "ground_state": {"method": "r²SCAN", "program": "dft", "energy_above_hull_meV_per_atom": 103, "magnetic_order": "none"}, "notes_on_the_results": {"notes": ["The conductivity would be 15% higher without four-phonon scattering, and unchanged in the relaxation-time approximation.", "Our own correction for the longest sound waves, which phono3py's mesh samples poorly, gives 10% of the conductivity.", "The grains' walls are taken to scatter every phonon. The conductivity in grains includes 0.44 W/(m K) of tunnelling, which was calculated again with the walls' scattering added to the modes' widths. The values by axis within one grain include tunnelling.", "Tunnelling isn't calculated again for the mean values without four-phonon scattering and with one isotope of each element, but is held at 0.44 W/(m K).", "By the fitted force constants, the lowest optical mode at Γ is 69 cm⁻¹, moving the atoms mostly perpendicular to c, with 97% of its kinetic energy on Bi; and the lowest mode of the waves that double the cell, at q = (1/2, 0, 1/2), is 32 cm⁻¹, moving the atoms mostly perpendicular to c, with 60% of its kinetic energy on Bi, 27% on O (24% on O1) and 13% on Se. Under 40 cm⁻¹ the fit can be off by tens of cm⁻¹, and can hide a weak instability. A mode can be low because its atoms are heavy, so these shares needn't show which atom is held most loosely.", "At 300 K its phonons are strongly damped. Heat then also shifts their frequencies, which is left out, and can change the value by a third or more.", "A separate calculation of its harmonic spectrum, by frozen waves, found no imaginary mode at its own wavevectors.", "The remaining notes are on the crystal's structure and ground state.", "Without spin–orbit coupling, a wide gap in r²SCAN of an oxide of Bi is typically within about 10% of the measured edge of absorption."]}, "run_times": {"this_property": ["Drawing of randomly displaced supercells: 2 s on 4 vCPUs (Intel Xeon).", "r²SCAN single point, 64 runs: from 11 s (95 atoms, 2 k-points) to 32 s (95 atoms, 2×2×2 k-mesh) on 16 vCPUs (AMD EPYC), summing to 18 min.", "r²SCAN single point, 14 runs (57 atoms, 4 k-points): 18 to 28 s each on 4 vCPUs (AMD EPYC), summing to 5.6 min.", "r²SCAN DFPT permittivity and Born charges with their ground state (19 atoms, 4×4×4 k-mesh, further k-points of its own for the field's response): 16 s on 16 vCPUs (AMD EPYC).", "phono3py and FourPhonon, phonon Boltzmann transport with three-phonon scattering and randomly sampled four-phonon processes, after a fit of force constants to given forces (19 atoms, 375 three-phonon q-points): 4.5 min on 16 vCPUs (AMD EPYC).", "Together these used 6.5 vCPU-hours."]}}